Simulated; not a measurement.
{"material": "amorphous SiO₂/largely crystalline HfO₂ with an oxide layer of 75% Y and 25% Ti", "family": "dipole layers between amorphous silica and largely crystalline hafnia", "design": {"dopant": "Ti", "codopant": "Y", "share": 75}, "added_cations_1e14_per_cm2": {"Ti": 1.81, "Y": 5.44}, "method": "Learned potentials made this structure. NEP89 quenched the two films, and PET-MAD relaxed them, and then, with every mass set to 25 u, melted the middle of the stack at 5000 K, held it at 3200 K for 4.5 ps, cooled it to 1400 K in 9 ps and then to 100 K, and relaxed it. r²SCAN at 500 eV (PAW, Γ point, dipole correction) then relaxed it for up to 12 steps, towards 0.12 eV/Å. Atoms tagged 0 stayed where the potentials put them, and those tagged 2 moved as one body. The undoped stacks' and crystalline oxides' values were calculated beforehand in the DFT code, with the same PAW files. A threshold shift is the vacuum step of a blank, which is the same stack with a layer of HfO₂, less this stack's.", "check_against_measurements": "This method missed its check: for six elements, differences between mean shifts were 0.32 V off, where 0.25 was allowed and predicting no change gives 0.44. That supports a large change's direction, and not its size. The other quantities are unchecked. Measured with Ti alone, in other stacks: about +0.25 V for 1 nm of its oxide (Maeng et al., Applied Physics Letters 96, 082905, 2010). Measured with Y alone, in other stacks: −0.14 V for 0.1 nm of its oxide, and −0.22 V for 0.7 nm (Zheng et al., IEEE Transactions on Electron Devices, 2022).", "limits": "There is no silicon channel, gate metal or fixed charge, and the layer was put at the interface by hand. The potentials have no explicit long-range electrostatics. PET-MAD's energies favour large dipoles more than r²SCAN's do, so it probably exaggerates differences between layers. The slab's free faces can set its gap. The melt's height is fixed by an assumed volume for each oxide, which the added thickness mostly repeats.", "note": "This is one small glass. Its step scatters from glass to glass by 0.6 to 1.2 V, depending on the layer, so only the mean of many is a prediction. A state's shares are as the DFT code divides it among the atoms, and another division would give other shares.", "zero_of_the_shifts": "The blank only adds HfO₂ to HfO₂, which should shift nothing, yet its vacuum step lies 0.26 ± 0.05 V from that of the stack with no layer, for an unknown cause. So the zero of these shifts is unsure by about that much, and those from the blank were mostly more negative than the measured ones. This layer's mean shift is negative from the blank and positive from the stack with no layer, so the calculation doesn't show which way it moves a threshold.", "threshold_shift_of_all_cells_V": {"mean": -0.217, "standard_error": 0.07, "cells": 128, "mean_from_the_stack_with_no_layer": 0.047}, "r2SCAN": {"vacuum_step_hafnia_less_silica_eV": -2.326, "slab_gap_eV": 3.382, "highest_filled_state_shares": {"Si": 0.03, "O": 0.95, "Hf": 0.0, "Ti": 0.0, "Y": 0.02}, "lowest_empty_state_shares": {"Si": 0.01, "O": 0.2, "Hf": 0.02, "Ti": 0.76, "Y": 0.02}, "threshold_shift_V": 0.46, "largest_force_left_eV_per_angstrom": 0.067, "dopants": {"Ti": {"effective_coordination_number": 4.39, "oxygen_bond_angstrom": 1.868, "share_of_its_oxygens_on_Si": 0.6, "share_of_its_oxygens_on_Hf": 0.3}, "Y": {"effective_coordination_number": 5.69, "oxygen_bond_angstrom": 2.268, "share_of_its_oxygens_on_Si": 0.47, "share_of_its_oxygens_on_Hf": 0.63}}, "Si_O_Si_bridges": 38, "oxygens_on_one_Si": 20, "O_O_bonds": 0}, "structure_from_the_learned_potentials": {"cell_angstrom": [10.5, 10.5, 29.0], "elements": "Si O O O O Si O Si O O O O O O O O Si O O O O Si Si O Si Si Si Si O O O O O O O O O Si O O O Si Si O O O Si O Si Si Si Si O O Si O O O O O O O Si Si O O Si Si O Si O O O O O O O Hf O O O O O O Hf Hf Hf Hf Hf Hf Hf O O Hf Hf Hf Hf Hf Hf Hf Hf Hf Hf O O O O O Hf O O O Hf O O Hf O O O O O O O O O O O O O Hf O O Hf O O O O O Hf O O O O O O O O Ti O Y O O Y O O O O Y O Ti Y O O Y Y", "tags": "000001100110010111111111100010001000000110111110011101001001010011111110221112121112121112222121111112212212211121221112221222122211222211122112111111111111111111111", "positions_angstrom": [[9.438, 1.567, 7.275], [3.667, 6.087, 7.435], [10.252, 8.343, 5.655], [7.912, 2.169, 7.428], [0.241, 3.894, 8.557], [0.018, 0.194, 12.975], [7.243, 3.509, 15.388], [0.986, 3.529, 7.183], [6.335, 0.138, 7.19], [6.945, 5.27, 11.144], [4.273, 0.095, 10.055], [3.45, 8.221, 8.958], [4.907, 9.695, 5.298], [2.258, 7.867, 11.332], [9.073, 8.654, 8.154], [2.793, 6.212, 14.398], [0.929, 7.05, 11.231], [5.931, 1.174, 11.678], [1.055, 5.749, 10.238], [7.301, 8.339, 14.37], [1.491, 9.989, 13.14], [6.415, 6.733, 10.698], [5.653, 3.725, 15.034], [10.167, 7.949, 10.658], [10.242, 5.01, 9.633], [6.342, 1.71, 7.545], [2.511, 9.424, 8.368], [1.383, 8.343, 5.858], [1.439, 2.136, 10.598], [2.467, 2.821, 7.306], [5.47, 8.047, 7.238], [5.261, 2.635, 6.729], [5.457, 3.169, 13.505], [9.355, 0.16, 6.495], [1.267, 4.969, 6.509], [10.402, 2.577, 6.419], [9.43, 6.233, 8.895], [3.481, 10.419, 5.71], [10.253, 1.352, 8.669], [1.623, 10.206, 9.479], [5.355, 6.539, 9.434], [2.72, 5.62, 6.188], [8.773, 8.847, 14.87], [9.372, 4.412, 10.885], [6.039, 1.89, 9.108], [5.647, 7.56, 11.827], [1.79, 5.382, 13.412], [7.583, 8.795, 5.91], [6.082, 9.27, 6.374], [5.084, 1.434, 10.312], [2.815, 0.138, 13.776], [9.074, 7.686, 9.462], [2.229, 6.995, 5.424], [7.755, 2.914, 12.328], [9.071, 9.065, 6.566], [2.196, 9.582, 5.14], [0.048, 1.555, 13.894], [1.453, 8.596, 7.464], [3.56, 4.339, 5.522], [7.605, 7.69, 10.113], [3.37, 10.364, 7.35], [10.265, 0.386, 11.354], [4.518, 7.212, 8.247], [3.714, 2.834, 6.209], [6.719, 0.852, 14.059], [3.937, 7.329, 18.176], [6.507, 2.041, 12.907], [8.128, 4.493, 11.987], [2.521, 4.415, 12.368], [0.595, 0.879, 10.003], [4.157, 2.746, 10.636], [3.457, 1.497, 5.279], [0.27, 9.822, 21.834], [3.774, 2.048, 22.042], [9.496, 9.612, 13.639], [9.426, 7.463, 15.451], [3.978, 10.274, 18.348], [7.273, 0.576, 23.423], [5.564, 10.468, 16.362], [7.269, 9.822, 21.836], [7.344, 2.275, 18.242], [5.279, 8.181, 20.147], [1.698, 0.231, 19.33], [5.521, 6.982, 23.854], [8.917, 3.621, 18.1], [3.772, 0.574, 23.421], [5.677, 9.419, 14.655], [7.403, 1.158, 19.869], [5.505, 8.796, 18.063], [2.021, 8.413, 22.318], [9.022, 3.166, 22.338], [9.02, 4.54, 23.807], [2.023, 1.726, 23.858], [2.243, 3.749, 18.288], [5.522, 8.412, 22.318], [0.285, 6.518, 19.943], [0.326, 2.826, 15.435], [3.8, 1.261, 16.736], [7.404, 6.12, 19.438], [3.923, 6.499, 20.004], [3.594, 1.095, 20.002], [7.271, 5.832, 23.433], [3.771, 5.833, 23.432], [5.556, 5.46, 19.842], [9.021, 6.981, 23.853], [5.52, 9.787, 23.785], [0.398, 3.021, 18.587], [2.019, 4.54, 23.807], [5.522, 3.164, 22.339], [9.024, 7.707, 20.191], [8.566, 9.835, 16.158], [2.037, 7.877, 20.26], [0.271, 5.832, 23.431], [0.278, 7.501, 18.16], [3.769, 4.572, 21.853], [0.272, 0.576, 23.421], [9.337, 0.213, 19.449], [6.931, 10.087, 18.702], [2.671, 5.209, 16.924], [0.27, 4.574, 21.852], [5.521, 4.541, 23.807], [7.272, 4.574, 21.852], [2.096, 5.379, 19.56], [0.272, 2.051, 22.043], [9.024, 9.785, 23.786], [2.02, 6.982, 23.852], [3.749, 2.415, 18.451], [3.772, 7.296, 22.036], [0.27, 7.295, 22.035], [9.022, 8.411, 22.318], [2.136, 2.589, 20.328], [7.5, 5.034, 17.787], [2.023, 3.165, 22.338], [9.022, 1.724, 23.86], [7.271, 7.295, 22.035], [7.273, 2.05, 22.044], [9.414, 2.112, 16.611], [5.495, 1.57, 20.372], [0.271, 1.512, 19.935], [5.524, 1.725, 23.86], [2.022, 9.787, 23.786], [2.84, 0.169, 15.383], [9.329, 5.213, 19.493], [3.767, 9.821, 21.833], [2.317, 7.827, 16.274], [5.342, 5.285, 15.358], [9.862, 4.62, 16.503], [3.679, 6.589, 16.026], [5.056, 8.002, 15.989], [7.771, 5.699, 15.406], [8.345, 5.251, 13.389], [4.112, 9.683, 13.38], [8.87, 8.958, 18.265], [0.902, 4.536, 14.483], [7.151, 7.567, 18.053], [1.997, 2.482, 16.501], [4.942, 2.606, 15.971], [0.701, 6.332, 16.026], [2.997, 1.595, 13.091], [2.74, 2.756, 11.695], [4.054, 8.83, 11.261], [0.713, 6.404, 12.736], [8.948, 2.633, 20.25], [2.162, 8.785, 18.266], [7.408, 1.382, 16.194]]}, "structure_after_r2SCAN": {"cell_angstrom": [10.5, 10.5, 29.0], "elements": "Si O O O O Si O Si O O O O O O O O Si O O O O Si Si O Si Si Si Si O O O O O O O O O Si O O O Si Si O O O Si O Si Si Si Si O O Si O O O O O O O Si Si O O Si Si O Si O O O O O O O Hf O O O O O O Hf Hf Hf Hf Hf Hf Hf O O Hf Hf Hf Hf Hf Hf Hf Hf Hf Hf O O O O O Hf O O O Hf O O Hf O O O O O O O O O O O O O Hf O O Hf O O O O O Hf O O O O O O O O Ti O Y O O Y O O O O Y O Ti Y O O Y Y", "tags": "000001100110010111111111100010001000000110111110011101001001010011111110221112121112121112222121111112212212211121221112221222122211222211122112111111111111111111111", "positions_angstrom": [[9.438, 1.567, 7.275], [3.667, 6.087, 7.435], [10.252, 8.343, 5.655], [7.912, 2.169, 7.428], [0.241, 3.894, 8.557], [0.019, 0.337, 12.852], [7.274, 3.698, 15.258], [0.986, 3.529, 7.183], [6.335, 0.138, 7.19], [7.019, 5.254, 11.042], [4.344, 0.05, 10.089], [3.45, 8.221, 8.958], [4.907, 9.695, 5.298], [2.244, 7.978, 11.308], [9.073, 8.654, 8.154], [2.924, 6.372, 14.132], [0.939, 7.133, 11.157], [6.03, 1.237, 11.625], [1.112, 5.856, 10.141], [7.315, 8.479, 14.194], [1.481, 10.123, 13.027], [6.452, 6.731, 10.72], [5.707, 3.913, 14.836], [10.157, 8.002, 10.624], [10.306, 5.053, 9.599], [6.342, 1.71, 7.545], [2.511, 9.424, 8.368], [1.383, 8.343, 5.858], [1.482, 2.18, 10.544], [2.467, 2.821, 7.306], [5.47, 8.047, 7.238], [5.261, 2.635, 6.729], [5.557, 3.335, 13.308], [9.355, 0.16, 6.495], [1.267, 4.969, 6.509], [10.402, 2.577, 6.419], [9.43, 6.233, 8.895], [3.481, 10.419, 5.71], [10.253, 1.352, 8.669], [1.655, 10.239, 9.469], [5.321, 6.608, 9.5], [2.72, 5.62, 6.188], [8.772, 9.021, 14.682], [9.505, 4.455, 10.88], [6.07, 1.874, 9.101], [5.725, 7.514, 11.907], [1.931, 5.472, 13.21], [7.583, 8.795, 5.91], [6.082, 9.27, 6.374], [5.126, 1.409, 10.295], [2.806, 0.249, 13.667], [9.066, 7.691, 9.447], [2.229, 6.995, 5.424], [7.9, 2.976, 12.27], [9.071, 9.065, 6.566], [2.196, 9.582, 5.14], [0.038, 1.699, 13.76], [1.453, 8.596, 7.464], [3.56, 4.339, 5.522], [7.6, 7.709, 10.102], [3.37, 10.364, 7.35], [10.238, 0.487, 11.256], [4.518, 7.212, 8.247], [3.714, 2.834, 6.209], [6.79, 1.009, 13.971], [3.945, 7.633, 17.881], [6.603, 2.167, 12.798], [8.229, 4.552, 11.909], [2.66, 4.576, 12.116], [0.632, 0.924, 9.957], [4.193, 2.723, 10.559], [3.457, 1.497, 5.279], [0.298, 10.143, 21.52], [3.802, 2.369, 21.729], [9.481, 9.754, 13.447], [9.442, 7.662, 15.267], [4.005, 10.528, 18.139], [7.301, 0.897, 23.109], [5.522, 10.667, 16.126], [7.297, 10.142, 21.522], [7.302, 2.665, 18.036], [5.326, 8.493, 19.859], [1.678, 0.566, 18.907], [5.549, 7.303, 23.54], [8.913, 3.948, 17.818], [3.8, 0.895, 23.108], [5.736, 9.636, 14.42], [7.429, 1.476, 19.589], [5.542, 9.092, 17.763], [2.049, 8.734, 22.005], [9.05, 3.487, 22.025], [9.048, 4.861, 23.494], [2.05, 2.047, 23.544], [2.295, 4.018, 18.024], [5.549, 8.733, 22.005], [0.336, 6.816, 19.638], [0.314, 3.001, 15.262], [3.775, 1.495, 16.51], [7.434, 6.458, 19.186], [3.938, 6.821, 19.704], [3.621, 1.361, 19.72], [7.298, 6.153, 23.119], [3.798, 6.154, 23.119], [5.576, 5.786, 19.554], [9.048, 7.302, 23.54], [5.548, 10.108, 23.472], [0.42, 3.412, 18.316], [2.047, 4.861, 23.494], [5.55, 3.485, 22.026], [9.057, 8.019, 19.915], [8.572, 10.049, 15.931], [2.07, 8.216, 19.941], [0.299, 6.153, 23.118], [0.316, 7.768, 17.86], [3.797, 4.893, 21.54], [0.3, 0.897, 23.108], [9.328, 0.515, 19.247], [6.976, 10.473, 18.314], [2.705, 5.454, 16.672], [0.298, 4.895, 21.538], [5.549, 4.862, 23.493], [7.3, 4.895, 21.539], [2.135, 5.679, 19.3], [0.299, 2.372, 21.729], [9.052, 10.106, 23.473], [2.048, 7.303, 23.538], [3.809, 2.689, 18.194], [3.799, 7.617, 21.723], [0.298, 7.616, 21.721], [9.049, 8.732, 22.005], [2.152, 2.86, 20.036], [7.531, 5.396, 17.519], [2.051, 3.486, 22.025], [9.05, 2.045, 23.547], [7.299, 7.616, 21.722], [7.301, 2.371, 21.73], [9.425, 2.304, 16.494], [5.51, 1.817, 20.118], [0.289, 1.839, 19.603], [5.552, 2.046, 23.547], [2.05, 10.108, 23.473], [2.772, 0.277, 15.283], [9.345, 5.536, 19.224], [3.794, 10.142, 21.52], [2.333, 8.02, 15.935], [5.389, 5.472, 15.138], [9.859, 4.832, 16.166], [3.735, 6.822, 15.774], [5.116, 8.211, 15.756], [7.759, 5.952, 15.2], [8.435, 5.385, 13.259], [4.106, 9.81, 13.245], [8.925, 9.266, 18.023], [1.114, 4.593, 14.298], [7.2, 7.907, 17.816], [2.003, 2.679, 16.31], [4.934, 2.8, 15.723], [0.741, 6.522, 15.648], [3.024, 1.733, 13.053], [2.786, 2.839, 11.6], [4.127, 8.732, 11.194], [0.744, 6.455, 12.655], [8.982, 2.957, 19.952], [2.168, 9.077, 17.878], [7.399, 1.566, 16.108]]}, "run_times": ["melt and quench of 2 cells with the learned potential PET-MAD, 64 runs (165 atoms): 2,120 to 9,281 s each on 4 vCPUs (AMD EPYC, Intel Xeon).", "r²SCAN relaxation, 128 runs (165 atoms): 113 to 1,138 s each on 16 vCPUs (AMD EPYC, Intel Xeon).", "HSE06 single point, 4 runs (165 atoms): 720 to 931 s each on 16 vCPUs (Intel Xeon)."]}